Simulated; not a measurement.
{"material": "R-3m PtCoO₂(01-12) on Pnnm PtGe₂(110)", "family": "joints between two conductors", "design": {"substrate": "PtGe2", "film": "PtCoO2", "fit": 1}, "method": "One abrupt interface between two stoichiometric slabs in vacuum, at 0 K, with the film strained to the substrate. Indices are on the axes of each space group's standard setting. Each crystal was relaxed beforehand in r²SCAN+rVV10 in VASP. The learned potential PET-MAD ranked its faces and endings, and with D3 chose the arrangement, and but for magnetic metals and some other magnets set the film's thinning and inner displacements and each slab's far face, which DFT holds as they are. r²SCAN+rVV10 in our DFT code (PAW, 480 eV, dipole correction) relaxed up to 6 Å on each side of the interface, and the same atoms of each slab alone, for up to three pairs of endings. The values are those of the pair with the highest work of separation less the cost of its two cuts, which is the potential's less what the bare slabs gain in DFT.", "check_against_measurements": {"summary": "The works were compared with published values for 30 pairs. The 6 pairs of solid elements, whose values rest on estimated surface energies, were 0.27 J/m² off (root mean square), but the 24 of a metal on a carbide, nitride or boride, mostly measured as liquid drops and then raised by 28% (the median by which the solid metals' calculated surface energies exceed their liquids' measured surface tensions), were 1.3 J/m² too high on average, and their differences hardly beat predicting none (1.15 against 1.26 J/m²). The work functions of 41 faces, nearly all of elements, were 0.31 eV off, and 0.11 eV too low on average. Works between other compounds, and the distance, are unchecked. About a fifth of the library was added after this comparison: most of its magnets, ordered alloys and semimetals, every crystal of over 24 atoms, and those with Pr, Nd or a noble gas.", "properties": {"work of separation": {"bar": "missed, with an error in a change of 1.18 J/m², against a bar of 0.45 and 1.44 for predicting no change", "least_change_taken_as_resolved": "1.45 J/m²"}, "contact potential": {"bar": "missed, with an error in a change of 0.41 eV, against a bar of 0.30 and 0.82 for predicting no change", "least_change_taken_as_resolved": "0.45 eV"}}}, "warnings": ["Nothing tests how far the two crystals would react in time, or whether this interface could be grown. Other faces, endings or oxygen contents can give very different values."], "caution": "Some of these results are doubtful; see the notes after them.", "substrate": {"formula": "PtGe2", "space_group": "Pnnm", "lattice_lengths_A": [5.759, 6.216, 2.939], "face": "(110)", "cells_in_the_ending": 1, "outer_planes_before_relaxing": "Ge, Ge at 1.1 Å, Pt₂ at 1.9 Å, Ge at 2.8 Å", "on_the_relaxed_bare_face": "each element's outermost atom lies at a depth of 0.0 Å for Ge and 1.3 Å for Pt", "bare_work_function_eV": 4.48}, "film": {"formula": "PtCoO2", "space_group": "R-3m", "lattice_lengths_A": [2.815, 2.815, 17.819], "face": "(01-12)", "cells_in_the_ending": 1, "outer_planes_before_relaxing": "O, PtCo at 0.5 Å, O at 1.1 Å, O at 2.4 Å", "on_the_relaxed_bare_face": "each element's outermost atom lies at a depth of 0.0 Å for O, 0.6 Å for Co and 0.7 Å for Pt", "note": "The lattice lengths are the unstrained crystal's, and the bare levels the strained film's.", "bare_work_function_eV": 5.28}, "fit": "3 cells of PtCoO₂(01-12) on 2 of PtGe₂(110), with [01-1-1] along [001], in 49.8 Å² and 96 atoms; the film is strained by +0.3% and −4.6% in the plane and +2.4% along its normal", "values": {"work_of_separation_J_per_m2": 1.52, "shortest_distance_across_A": 1.97, "contact_potential_eV": 0.8}, "standard_errors": {}, "definitions": {"work_of_separation_J_per_m2": "The energy to part the interface into two relaxed slabs, with the film still strained.", "shortest_distance_across_A": "The shortest distance between an atom of the substrate and one of the film.", "contact_potential_eV": "The film's work function less the substrate's, on the bare faces that join."}, "search": ["the learned potential PET-MAD, with D3's dispersion, relaxed 32 placings, and has a work of separation of 1.63 J/m² for this one", "PtGe₂ ends, before relaxing and in one cell of its face, in Ge, Ge at 1.1 Å, Pt₂ at 1.9 Å, Ge at 2.8 Å", "PtCoO₂ ends, before relaxing and in one cell of its face, in O, PtCo at 0.5 Å, O at 1.1 Å, O at 2.4 Å"], "other_endings": [], "bonding": "shortest distance across 1.97 Å (O–Ge, the film's atom first); contacts within 1.17 times their covalent radii and 0.7 Å of both atoms' shortest: O–Ge 2.0 per nm² at 1.97 Å, Co–Ge 2.0 per nm² at 2.31 Å, Pt–Ge 6.0 per nm² at 2.49–2.62 Å", "structure": {"cell_A": [[5.877, 0.0, 0.0], [0.0, 8.474, 0.0], [0.0, 0.0, 38.4]], "symbols": "Ge Ge Pt Pt Ge Ge Ge Ge Pt Pt Ge Ge Ge Ge Pt Pt Ge Ge Ge Ge Pt Pt Ge Ge Ge Ge Pt Pt Ge Ge Ge Ge Pt Pt Ge Ge O Co Pt O O Co Pt O O Co Pt O O Co Pt O O Co Pt O O Co Pt O O Co Pt O O Co Pt O O Co Pt O O Co Pt O O Co Pt O O Co Pt O O Co Pt O O Co Pt O O Co Pt O", "substrate_atoms": 36, "positions_from_the_learned_potential_A": [[0.0, 5.33, 7.44], [1.47, 1.19, 8.18], [5.88, 7.73, 8.86], [1.47, 3.56, 8.86], [1.47, 5.91, 9.81], [0.0, 2.86, 10.78], [0.0, 0.4, 11.1], [1.47, 5.8, 12.28], [0.0, 3.91, 13.06], [1.47, 8.15, 13.06], [1.48, 2.02, 13.82], [5.88, 7.42, 15.03], [5.87, 4.97, 15.33], [1.34, 1.9, 16.27], [0.0, 8.43, 17.3], [1.49, 4.31, 17.19], [1.37, 6.61, 18.33], [0.19, 3.01, 18.88], [2.94, 5.33, 7.44], [4.41, 1.19, 8.18], [2.94, 7.73, 8.86], [4.41, 3.56, 8.86], [4.41, 5.91, 9.81], [2.94, 2.86, 10.78], [2.94, 0.4, 11.1], [4.41, 5.8, 12.28], [2.94, 3.91, 13.06], [4.41, 8.15, 13.06], [4.39, 2.02, 13.86], [2.93, 7.47, 15.06], [2.98, 4.99, 15.33], [4.52, 1.87, 16.32], [2.9, 0.21, 17.27], [4.42, 4.19, 17.26], [4.24, 6.65, 18.1], [2.9, 2.51, 18.49], [0.14, 4.15, 30.96], [1.14, 2.74, 30.36], [4.19, 4.16, 30.3], [2.28, 4.15, 29.8], [0.66, 2.74, 28.57], [1.73, 4.15, 27.99], [4.67, 2.74, 27.95], [2.8, 2.74, 27.38], [1.17, 4.16, 26.17], [2.24, 2.74, 25.59], [5.18, 4.16, 25.59], [3.31, 4.16, 25.01], [1.69, 2.73, 23.8], [2.76, 4.15, 23.21], [5.68, 2.72, 23.26], [3.83, 2.73, 22.65], [2.2, 4.14, 21.42], [3.28, 2.71, 20.79], [0.29, 4.19, 20.97], [4.32, 4.16, 20.3], [0.14, 6.98, 30.96], [1.14, 5.56, 30.36], [4.19, 6.98, 30.3], [2.28, 6.98, 29.8], [0.66, 5.57, 28.57], [1.73, 6.98, 27.99], [4.67, 5.57, 27.95], [2.8, 5.57, 27.38], [1.17, 6.98, 26.17], [2.24, 5.57, 25.59], [5.18, 6.98, 25.59], [3.31, 6.98, 24.99], [1.68, 5.58, 23.8], [2.74, 6.98, 23.18], [5.68, 5.61, 23.24], [3.82, 5.58, 22.62], [2.2, 6.98, 21.36], [3.27, 5.54, 20.81], [0.37, 6.95, 20.68], [4.33, 6.91, 20.03], [0.14, 1.33, 30.96], [1.14, 8.39, 30.36], [4.19, 1.33, 30.3], [2.28, 1.33, 29.8], [0.66, 8.39, 28.57], [1.73, 1.33, 27.99], [4.67, 8.39, 27.95], [2.8, 8.39, 27.38], [1.17, 1.33, 26.17], [2.24, 8.39, 25.59], [5.18, 1.33, 25.59], [3.31, 1.33, 24.99], [1.67, 8.39, 23.78], [2.75, 1.32, 23.18], [5.69, 8.38, 23.15], [3.82, 8.38, 22.56], [2.19, 1.3, 21.35], [3.28, 8.38, 20.72], [0.3, 1.28, 20.74], [4.31, 1.29, 20.15]], "relaxed_positions_A": [[0.0, 5.33, 7.44], [1.47, 1.19, 8.18], [5.88, 7.73, 8.86], [1.47, 3.56, 8.86], [1.47, 5.91, 9.81], [0.0, 2.86, 10.78], [0.0, 0.4, 11.1], [1.47, 5.8, 12.28], [0.0, 3.91, 13.06], [1.47, 8.15, 13.06], [1.47, 2.03, 13.84], [5.88, 7.45, 15.03], [5.89, 4.99, 15.35], [1.41, 1.9, 16.28], [0.01, 8.53, 17.27], [1.5, 4.31, 17.22], [1.37, 6.64, 18.32], [0.18, 2.85, 18.79], [2.94, 5.33, 7.44], [4.41, 1.19, 8.18], [2.94, 7.73, 8.86], [4.41, 3.56, 8.86], [4.41, 5.91, 9.81], [2.94, 2.86, 10.78], [2.94, 0.4, 11.1], [4.41, 5.8, 12.28], [2.94, 3.91, 13.06], [4.41, 8.15, 13.06], [4.4, 2.02, 13.86], [2.94, 7.48, 15.05], [2.98, 5.01, 15.32], [4.45, 1.87, 16.32], [2.9, 0.15, 17.34], [4.43, 4.21, 17.26], [4.3, 6.64, 18.08], [2.91, 2.49, 18.48], [0.11, 4.12, 30.95], [1.12, 2.71, 30.35], [4.16, 4.13, 30.29], [2.26, 4.13, 29.79], [0.64, 2.72, 28.56], [1.71, 4.13, 27.98], [4.65, 2.72, 27.94], [2.77, 2.72, 27.37], [1.15, 4.13, 26.16], [2.22, 2.72, 25.58], [5.16, 4.13, 25.58], [3.29, 4.13, 25.0], [1.67, 2.7, 23.78], [2.74, 4.12, 23.19], [5.67, 2.7, 23.25], [3.82, 2.71, 22.64], [2.18, 4.11, 21.4], [3.27, 2.69, 20.76], [0.28, 4.15, 20.91], [4.3, 4.14, 20.26], [0.11, 6.95, 30.95], [1.12, 5.54, 30.35], [4.16, 6.95, 30.29], [2.26, 6.95, 29.79], [0.64, 5.54, 28.56], [1.71, 6.95, 27.98], [4.65, 5.54, 27.94], [2.77, 5.54, 27.37], [1.15, 6.95, 26.16], [2.22, 5.54, 25.58], [5.16, 6.95, 25.58], [3.29, 6.96, 24.98], [1.66, 5.55, 23.78], [2.73, 6.96, 23.16], [5.66, 5.56, 23.22], [3.81, 5.55, 22.6], [2.2, 6.95, 21.36], [3.25, 5.51, 20.78], [0.35, 6.91, 20.72], [4.33, 6.89, 20.04], [0.11, 1.3, 30.95], [1.12, 8.36, 30.35], [4.16, 1.3, 30.29], [2.26, 1.3, 29.79], [0.64, 8.36, 28.56], [1.71, 1.3, 27.98], [4.65, 8.36, 27.94], [2.77, 8.36, 27.37], [1.15, 1.3, 26.16], [2.22, 8.37, 25.58], [5.16, 1.3, 25.58], [3.29, 1.3, 24.99], [1.66, 8.36, 23.76], [2.74, 1.29, 23.16], [5.67, 8.36, 23.15], [3.81, 8.35, 22.54], [2.19, 1.27, 21.35], [3.27, 8.35, 20.69], [0.29, 1.25, 20.81], [4.32, 1.27, 20.18]], "largest_force_eV_per_A": 0.037}, "notes_on_the_results": {"warnings": ["The joined cell has rearranged, moving an atom of Ge in PtGe₂ by 1.3 Å, and another search could end elsewhere."]}, "run_times": ["structure search with the learned potential PET-MAD and D3 (96 atoms): 246 s on 16 vCPUs (AMD EPYC).", "r²SCAN+rVV10 relaxation of a slab in our DFT code, 3 runs (36 to 96 atoms): 55 to 206 s each on 16 vCPUs (AMD EPYC).", "r²SCAN+rVV10 single point of a slab in our DFT code, 3 runs (36 to 96 atoms): 34 to 189 s each on 16 vCPUs (AMD EPYC)."]}